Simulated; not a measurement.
{"formula": "Y7Rh3", "space_group": "P6_3mc", "property": "magnetic moments under pressure", "method": {"name": "r²SCAN, from cells of slightly less and more volume with the shape and atoms relaxed, at 0 K", "program": "dft", "known_error": "In our tests of r²SCAN on three strongly magnetic metals, the net moment's fall with pressure was within 12% of the measured one in two of them, but three times too small in YFe₂, and in 29 crystals whose d ln m/d ln V was 1 or more, another meta-GGA found no magnetic order in half, and typically differed by a factor of two in the rest."}, "notes": ["The remaining notes are on the crystal's structure and ground state.", "A real form can lie above another if it is made at high pressure or temperature. DFT can also misrank two forms, as r²SCAN puts rutile above anatase, and hcp Co above bcc."], "caution": "The crystal's structure or ground state is in some doubt; see the notes after the results.", "structure": {"cell": {"a": 9.823, "c": 6.229}, "sites": [["Y", "2b", "1/3", "2/3", 0], ["Y", "6c", 0.1246, 0.8754, 0.2037], ["Y", "6c", 0.4582, 0.5418, 0.5208], ["Rh", "6c", 0.1892, 0.8108, 0.7798]], "relaxed_in": "r²SCAN", "starting_structure": "a calculated one from the Materials Project"}, "values": {"log_moment_slope_with_log_volume": 2.41, "hydrostatic_bulk_modulus_GPa": 60.9}, "ground_state": {"method": "r²SCAN", "program": "dft", "energy_above_hull_meV_per_atom": 6, "magnetic_order": "ferromagnetic"}, "notes_on_the_results": {"notes": ["With 2% less and more volume (steps of 0.02 in ln V), and the shape and atoms relaxed, in the same magnetic order, the pressure changes by +1.26 and −1.18 GPa, which is a bulk modulus of 60.9 GPa. Each 1% of volume changes a by 0.26% and c by 0.47%.", "The integral of the spin density's size, which is 0.14 μB per atom, changes by −5.12% when squeezed and by +4.53% when stretched, so d ln m/d ln V is 2.41. The net moment changes by −0.014 and +0.007 μB per formula unit.", "The remaining notes are on the crystal's structure and ground state.", "The crystal lies 6 meV per atom above another structure of this formula, one built by analogy with a form of Pr₇Ru₃, in space group Pnma.", "DFT often gives a metal weak moments that the real one lacks, so this one's may not be real."]}, "run_times": {"this_property": ["r²SCAN relaxation in a fixed cell, 5 runs (20 atoms, 200 k-points, spin-polarised): from 2.0 min (1 step) to 5.0 min (5 steps) on 16 vCPUs (AMD EPYC), summing to 18 min."]}}